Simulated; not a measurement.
{"formula": "Rb3Sb2Br9", "space_group": "P-3m1", "property": "Seebeck coefficient against doping and temperature", "of": {"carriers": "holes"}, "method": {"name": "Boltzmann equation at a constant relaxation time, on r²SCAN's bands with spin–orbit coupling and without rVV10", "program": "The DFT code and BoltzTraP2 26.3.1", "known_error": "In our only tests with gaps over 1 eV in r²SCAN, on three oxides and TiCoSb, whose gaps reach 2.2 eV, it fell short of all 14 measured coefficients, typically by a third. Our checks add no k-points between the lines that a note describes, so a value can occasionally be off by several times what they show, above all where many bands cross near an edge, as in a supercell."}, "notes": ["Each mass is that of one parabolic band with as many holes and the same conductivity or Seebeck coefficient.", "The values without an axis are for grains of all orientations side by side.", "While one sign of carrier conducts, the coefficient depends on how the relaxation time changes with energy, and not on its length. The second set of values has scattering in proportion to the density of states, which in doped crystals missed measurements by more, nearly always falling short, and sometimes had the wrong sign.", "The highest power factor is sought among the dopings of 10¹⁷ to 10²¹ per cm³ that give the coefficient the carriers' own sign, and leave the Fermi level within 0.5 eV of the gap.", "Doping only moves the Fermi level in the static crystal's bands, which is crude at 10²¹ per cm³. Phonon drag and polarons are left out, and whether the crystal can be so doped or so heated isn't calculated.", "The remaining notes are on the crystal's structure and ground state.", "A real form can lie above another if it is made at high pressure or temperature. DFT can also misrank two forms, as r²SCAN puts rutile above anatase, and hcp Co above bcc.", "The gap of a halide in r²SCAN+rVV10 is typically 25 to 35% too narrow, by our tests.", "With spin–orbit coupling a gap in r²SCAN+rVV10 is usually too narrow, so it needn't be nearer the real one than the gap without."], "caution": "The crystal's structure or ground state is in some doubt; see the notes after the results.", "structure": {"cell": {"a": 7.736, "c": 9.597}, "sites": [["Rb", "1a", 0, 0, 0], ["Rb", "2d", "1/3", "2/3", 0.3329], ["Sb", "2d", "1/3", "2/3", 0.8072], ["Br", "3e", 0.5, 0, 0], ["Br", "6i", 0.1658, 0.8342, 0.6582]], "relaxed_in": "r²SCAN+rVV10", "starting_structure": "a calculated one from the Materials Project"}, "values": {"net_doping_per_cm3": [1e+18, 1e+19, 1e+20, 1e+21], "seebeck_coefficient_microvolt_per_K": {"300 K": [539, 340, 147, 27], "600 K": [605, 407, 211, 47], "900 K": [643, 444, 247, 60]}, "seebeck_coefficient_with_scattering_by_density_of_states_microvolt_per_K": {"300 K": [527, 329, 132, -1], "600 K": [581, 383, 184, 6], "900 K": [612, 413, 214, 20]}, "seebeck_coefficient_by_axis_microvolt_per_K": {"a": {"300 K": [573, 374, 175, 40], "600 K": [639, 441, 242, 70], "900 K": [675, 477, 278, 84]}, "c": {"300 K": [526, 327, 133, 10], "600 K": [586, 388, 191, 15], "900 K": [619, 420, 222, 24]}}, "conductivity_over_relaxation_time_1e18_per_ohm_m_s": {"300 K": [0.032, 0.32, 3.2, 25], "600 K": [0.031, 0.31, 3.1, 23], "900 K": [0.028, 0.28, 2.8, 20]}, "conductivity_over_relaxation_time_by_axis_1e18_per_ohm_m_s": {"a": {"300 K": [0.013, 0.14, 1.6, 21], "600 K": [0.017, 0.17, 1.8, 20], "900 K": [0.018, 0.18, 1.8, 18]}, "c": {"300 K": [0.07, 0.7, 6.5, 33], "600 K": [0.059, 0.59, 5.6, 29], "900 K": [0.049, 0.48, 4.6, 25]}}, "undoped_seebeck_coefficient_microvolt_per_K": {"900 K": 13}, "undoped_seebeck_coefficient_with_scattering_by_density_of_states_microvolt_per_K": {"900 K": 237}, "undoped_seebeck_coefficient_by_axis_microvolt_per_K": {"a": {"900 K": -258}, "c": {"900 K": 341}}, "undoped_conductivity_over_relaxation_time_1e18_per_ohm_m_s": {"900 K": 8.4e-05}, "undoped_conductivity_over_relaxation_time_by_axis_1e18_per_ohm_m_s": {"a": {"900 K": 6.9e-05}, "c": {"900 K": 0.00011}}, "undoped_carriers_of_each_sign_per_cm3": {"900 K": 1500000000000000.0}, "fermi_level_below_the_valence_band_top_eV": {"300 K": [-0.11, -0.05, 0.03, 0.27], "600 K": [-0.26, -0.14, 0.0, 0.25], "900 K": [-0.43, -0.25, -0.06, 0.23]}, "conductivity_mass_in_electron_masses": {"300 K": [0.87, 0.87, 0.87, 1.1], "600 K": [0.91, 0.91, 0.92, 1.2], "900 K": [1.0, 1.0, 1.0, 1.4]}, "seebeck_mass_in_electron_masses": {"300 K": [1.4, 1.4, 1.3, 0.89], "600 K": [1.2, 1.2, 1.1, 0.78], "900 K": [1.1, 1.1, 1.0, 0.68]}, "highest_power_factor_over_relaxation_time_1e10_W_per_m_K2_s": {"300 K": 7.0, "600 K": 14, "900 K": 19}, "doping_at_that_power_factor_per_cm3": {"300 K": 8e+19, "600 K": 2e+20, "900 K": 2e+20}, "seebeck_coefficient_at_that_power_factor_microvolt_per_K": {"300 K": 162, "600 K": 167, "900 K": 176}, "gap_of_these_bands_eV": 1.87}, "ground_state": {"method": "r²SCAN+rVV10", "program": "dft", "energy_above_hull_meV_per_atom": 14, "magnetic_order": "none"}, "notes_on_the_results": {"notes": ["The bands have a gap of 1.87 eV, against a gap of 1.99 eV without spin–orbit coupling.", "Within 0.3 eV of their top, the valence bands have maxima at Γ (one valley).", "The sums count the calculated bands' states within 1.2 eV of the band edges, with BoltzTraP2's limit on the Fermi function's argument (fd._FD_XMAX) set to 60. For the second set, our script finds the mean squared velocity at each energy in bins of 0.005 meV, on up to eight randomly shifted k-meshes.", "BoltzTraP2 interpolated the bands from 294 k-points that symmetry leaves distinct, and misses further points near the edges by about 1 meV. The crystal's lattice planes lie up to 9.6 Å apart, so each k-point near a band edge was put on a line of 16 across the zone, at right angles to those planes. As a check, the sums were repeated with lines of half as many, and with a Fourier series that is smoother from one line to the next, each time with other random shifts. That changes the given tables of Seebeck coefficients and conductivities by 1% or less, with a coefficient's size taken as at least 86 μV/K and at most 500.", "The undoped values hang on the gap, and the coefficient above all on the assumption that electrons and holes have the same relaxation time. At 900 K they hold only for a perfect crystal, since a real one's defects can outnumber so few carriers. At 300 and 600 K so few carriers cross the gap that they aren't given.", "The remaining notes are on the crystal's structure and ground state.", "The crystal lies 14 meV per atom above another structure of this formula, one from the Materials Project in space group P2_1/c."]}, "run_times": {"this_property": ["r²SCAN single point, 2 runs (14 atoms): 11 s (18 k-points) and 17 s (100 k-points) on 4 vCPUs (Intel Xeon).", "r²SCAN single point with band energies (14 atoms, 18 k-points, bands at 44 k-points): 6 s on 16 vCPUs (AMD EPYC).", "r²SCAN single point with band energies, 2 runs (14 atoms, 18 k-points): 15 s (bands at 12 k-points) and 17 s (bands at 16 k-points) on 4 vCPUs (Intel Xeon).", "r²SCAN+SOC single point with band energies, 3 runs (14 atoms, 18 k-points): from 13 s (bands at 17 k-points) to 28 s (bands at 80 k-points) on 16 vCPUs (Intel Xeon), summing to 56 s.", "r²SCAN+SOC single point with band energies (14 atoms, 18 k-points, bands at 206 k-points): 81 s on 16 vCPUs (Intel Xeon).", "BoltzTraP2, band interpolation and Boltzmann transport, 3 runs (14 atoms, 5 bands): from 5 s (234 irreducible k-points) to 7 s (294 irreducible k-points) on 4 vCPUs (AMD EPYC), summing to 17 s.", "BoltzTraP2, band interpolation and search for valleys (14 atoms, 5 bands, 94 irreducible k-points): 2 s on 4 vCPUs (AMD EPYC).", "Together these used 43 vCPU-minutes."]}}